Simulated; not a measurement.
{"formula": "Ba2CuZnO2Se2", "space_group": "P3m1", "property": "electric field gradients and quadrupole couplings", "method": {"name": "r²SCAN", "program": "dft", "known_error": "In our tests on 74 crystals, none a known magnet or with a U, 83 quadrupole couplings lay typically 10% from the measured ones, but small ones can be far off, and in four salts with nearly degenerate d orbitals Fe's Mössbauer splittings were mostly 1.6 to 3 times too large."}, "notes": ["The gradients are those of the magnetic state, whose order, uneven filling of the orbitals or slight distortion can give a site a gradient or an asymmetry that the structure's symmetry forbids.", "The remaining notes are on the crystal's structure and ground state.", "r²SCAN binds monovalent Cu in oxides too weakly against divalent Cu and the metal, by about 0.1 eV for each Cu atom in our test against measurement. So it makes Cu₂O unstable against CuO and Cu, though the real one is stable.", "r²SCAN can give a metal moments that are too large, or that the real one lacks, and can choose the wrong order."], "caution": "Some of these results are doubtful; see the notes after them.", "values": {"sites": null}, "structure": {"cell": {"a": 4.144, "c": 12.149}, "sites": [["Ba", "1a", 0, 0, 0], ["Ba", "1b", "1/3", "2/3", 0.4928], ["Cu", "1c", "2/3", "1/3", 0.2219], ["Zn", "1c", "2/3", "1/3", 0.7163], ["O", "1c", "2/3", "1/3", 0.0667], ["O", "1c", "2/3", "1/3", 0.5608], ["Se", "1a", 0, 0, 0.2803], ["Se", "1b", "1/3", "2/3", 0.788]], "relaxed_in": "r²SCAN", "starting_structure": "a calculated one from the Open Quantum Materials Database"}, "ground_state": {"method": "r²SCAN", "program": "dft", "energy_above_hull_meV_per_atom": 95, "magnetic_order": "ferromagnetic", "kind_of_order_is_decided_in_this_method": false}, "notes_on_the_results": {"notes": ["The gradients are for atoms at rest. Vzz is the tensor's principal value of largest size, in 10²¹ V/m², and η its asymmetry. C_Q is the size of eQVzz/h, for ⁶³Cu, which has spin 3/2 and Q = −220 mb (Stone, IAEA, INDC(NDS)-0833, 2021). A site's number counts its element's sites in the structure's order. None is given as a value, since a gradient at Cu didn't settle.", "The gradient at Cu didn't settle, since its Vzz of about +0.92 changes by 0.34 on a coarser mesh of k-points.", "Vzz at other sites: Ba1 +9.29, Ba2 +10.1, Zn −6.97, O1 +8.15, O2 +5.71, Se1 −11.5, Se2 −13.3.", "At another element's site that isn't called unsure, a coarser mesh of k-points may change the gradient by up to a quarter, or by 0.04 × 10²¹ V/m² where it is small.", "The remaining notes are on the crystal's structure and ground state.", "The magnetic order is undecided, since the lowest states are too close to rank with confidence."]}, "run_times": {"this_property": ["r²SCAN single point with electric field gradients, 2 runs (8 atoms, spin-polarised): 74 s (1,125 k-points) and 2.1 min (2,800 k-points) on 16 vCPUs (AMD EPYC)."]}}